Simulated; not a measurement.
{"formula": "KI", "space_group": "Fm-3m", "property": "relaxed structure and ground state", "method": {"name": "MS2", "program": "VASP 6.6.1", "in_general": "The crystal is relaxed with density functional theory in VASP, a plane-wave PAW code, using MS2, a meta-GGA functional, with spin. DFT starts from a learned potential's guess (PET-MAD or PET-OMat) where that lies near the starting structure, and from the starting structure too where the guess goes far. A few collinear magnetic orders are tried wherever a moment survives, and the relaxation keeps the starting symmetry unless such an order lowers it. All this is at 0 K, for perfectly ordered crystals, without zero-point energy, spin–orbit coupling, a Hubbard U or long-range dispersion forces. VASP gives the energies, forces and stresses, and our own optimiser moves the atoms and the cell, with the stress corrected for the finite cutoff. In our tests, runs on one structure settled in states up to 0.17 eV per atom apart, and volumes were up to 8% too small.", "caveats": ["Spin–orbit coupling, which is left out, may narrow this gap. In our tests on 207 iodides, pooled over methods from PBE and r²SCAN to hybrids and G₀W₀, it took 0.2 eV off the gap in the median, and up to 0.5."]}, "values": {"volume_Å3_per_atom": 44.5, "density_g_per_cm3": 3.1, "formation_energy_eV_per_atom": -1.57, "band_gap_eV": 4.65, "least_direct_gap_eV": 4.65, "magnetic_order": "none"}, "structure": {"cell": {"a": 7.087}, "sites": [["K", "4a", 0, 0, 0], ["I", "4b", 0.5, 0.5, 0.5]], "relaxed_in": "MS2", "starting_structure": "a measured one from the Crystallography Open Database", "before_relaxation": {"space_group": "Fm-3m", "cell": {"a": 7.049}, "sites": [["K", "4a", 0, 0, 0], ["I", "4b", 0.5, 0.5, 0.5]]}}, "measured": ["Measured at an unlisted temperature: a = 7.066 Å (Wyckoff, Crystal Structures, volume 1, 1963; COD 9008654). The relaxed volume is 0.9% larger.", "The calculation began from the structure of COD 9009735 (the Crystallography Open Database).", "That cell is probably in kX units, and so 0.2% too short, which makes its volume 0.6% too small."], "notes_on_the_results": {"notes": ["Relaxed KI: space group Fm-3m, 2 atoms in the primitive cell, 44.50 Å³ per atom, 3.10 g/cm³", "Neighbours: K has 6 I at 3.54 Å [KI₆ octahedron]. I has 6 K at 3.54 Å.", "Formation energy: −1.570 eV per atom, from bcc K (space group Im-3m) and solid I₂ (space group Cmce).", "Magnetism: no moments survive from a start with parallel spins.", "Band gap (MS2): 4.65 eV, direct, at Γ. Spin–orbit coupling, which is left out, may narrow this gap. In our tests on 207 iodides, pooled over methods from PBE and r²SCAN to hybrids and G₀W₀, it took 0.2 eV off the gap in the median, and up to 0.5."]}, "run_times": {"this_calculation": ["VASP, MS2 single point (2 atoms, 4×4×4 k-mesh, spin-polarised, light settings): 14 s on 4 vCPUs (AMD EPYC).", "The learned potential PET-OMat, finite-difference Hessian to precondition DFT's relaxation, 2 runs (2 atoms): 8 to 10 s each on 4 vCPUs (AMD EPYC).", "VASP, MS2 relaxation, 2 runs (2 atoms, 3 steps): 25 s (4×4×4 k-mesh) and 35 s (6×6×6 k-mesh) on 4 vCPUs (AMD EPYC).", "VASP, MS2 single point with band energies (2 atoms, 5×5×5 k-mesh, bands at 31 k-points): 28 s on 4 vCPUs (AMD EPYC).", "Together these used 8.0 vCPU-minutes."]}}